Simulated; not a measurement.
{"formula": "Ba2Au", "space_group": "P-3m1", "property": "orbital make-up of the electronic states", "method": {"name": "r²SCAN+rVV10, with Löwdin's projections of the states", "program": "our DFT code", "known_error": "In our tests on 61 crystals, our DFT code and VASP agreed within 0.05 eV on a centre and 1 point on a share nine times in ten, but another choice of orbitals often changes a share by 10 to 60% of itself, and typically moves a centre by 0.1 eV, or by 0.3 for an early metal's d and 0.7 for a metal's p."}, "notes": ["Our DFT code projects the states on free atoms' orbitals, made orthogonal by Löwdin's method, and our own script averages over energy, so counts and shares are approximate.", "A shell's centre is the mean energy of the middle 80% of its filled states, over all its element's atoms, and its marks are the means around their 10% and 90% points. Its count includes its share of the bonds, so a formally empty shell has one too.", "Energies are from the Fermi level, and states are counted down to −12 eV, or −17 for Ba 5p. A shell may have gaps between its marks, so its centre is a mean and needn't be a level. Weight in a distant band can pull a mark far out, and the centre too.", "Densities of states are of both spins, and are converged to about 5%, except beside narrow peaks and in dips. Those at the Fermi level are averaged over about 0.1 eV, so beside a steep edge they take in its tail.", "The rest of the states lies in shells that aren't named, such as most elements' outer s, or in no orbital, as between the atoms. Most metals' empty p shells aren't projected on, so their neighbours' counts and shares take in part of that weight.", "The empty d shell of Ba is projected on for the shares, and not for the counts.", "The d shell of Ba is wide enough to take in part of the neighbours' states, so its weight at the Fermi level can be too high.", "These states are calculated without spin–orbit coupling, which would split Au 5d and Ba 5p."], "caution": "The crystal's structure or ground state is in some doubt; see the notes after the results.", "values": {"filled_shells": {"Ba 5p": {"electrons_per_atom": 6.0, "centre_eV": -14.58, "lower_mark_eV": -14.7, "upper_mark_eV": -14.5}, "Au 5d": {"electrons_per_atom": 9.8, "centre_eV": -4.98, "lower_mark_eV": -5.1, "upper_mark_eV": -4.9}}, "states_at_the_fermi_level_per_eV_per_atom": 0.83, "mean_states_per_eV_per_atom_in_ranges_from_the_fermi_level": {"−1.5 to 0 eV": 0.63, "−0.3 to 0 eV": 0.79, "0 to 0.3 eV": 0.89, "0 to 1.5 eV": 1.65}, "shares_at_the_fermi_level_percent": {"Ba 5d": 64, "Au 5d": 1, "the rest": 35}, "states_at_the_fermi_level_per_eV_per_atom_of_its_element": {"Ba 5d": 0.8, "Au 5d": 0.023}}, "structure": {"cell": {"a": 4.717, "c": 7.608}, "sites": [["Ba", "2d", "1/3", "2/3", 0.2321], ["Au", "1a", 0, 0, 0]], "relaxed_in": "r²SCAN+rVV10", "starting_structure": "a calculated one from the Alexandria database"}, "ground_state": {"method": "r²SCAN+rVV10", "program": "our DFT code", "energy_above_hull_meV_per_atom": 19, "magnetic_order": "none"}, "notes_on_the_results": {"notes": ["Within 1.5 eV of the Fermi level the density of states, per eV and atom and averaged over about 0.1 eV, is highest (2.57) at +0.85 eV. It stays above half of that from +0.48 to +1.33 eV. Within 1.5 eV of the Fermi level it is lowest (0.19) at the lower end of that range.", "The remaining notes are on the crystal's structure and ground state.", "Another structure of this formula, one built by analogy with a form of AuSn₂, in space group Pbca, lies 10 meV per atom below the crystal."]}, "run_times": {"this_property": ["Our DFT code, r²SCAN+rVV10 single point with density of states, 2 runs (3 atoms, 405 k-points, 2,304-point k-mesh for the density of states): 28 to 30 s each on 4 vCPUs (AMD EPYC).", "Of these, the runs added for the analysis of the shells (methods run: r²SCAN+rVV10) used 1.9 vCPU-minutes.", "Of these, the runs added for the analysis of the Fermi level (methods run: r²SCAN+rVV10) used 2.0 vCPU-minutes.", "A calculation may also rest on runs that weren't added for it."]}}